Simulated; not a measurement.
{"series": "addition to dangling bonds, as the reaction changes (crystal: 4H-SiC; face: (0001) with bilayer steps; cover of the other sites: H; at an atom of a step's edge and the lower terrace's nearest (bare C and bare Si))", "what_changes": "the reaction", "about": "These values are gathered from the members' own records, and the series may have further members that aren't given here. A pair of members is compared in the methods that have both. The methods disagree on it if two put it in opposite orders, each by more than any stated margin, and it's otherwise too close to tell if one is within that margin. Signs are counted likewise. A percentage is null where the mean size is within the margin. Agreement between methods doesn't show that they're right.", "quantities": [{"quantity": "the largest rise on the whole way from the reactants to the products, any desorption included, in eV", "methods_and_checks": ["Plane-wave PAW DFT on slabs in the DFT code, with no zero-point terms. A learned potential proposed the structures, r²SCAN+rVV10 converged them, and any other method is a single point on those. This sort of step missed our check against measurements. Against the measured activation energy of acetylene's sticking on Si(001), with zero-point terms added and the lowest of our mechanisms, r²SCAN+rVV10 was 0.50 eV too low (311% of its size). On the same structures the error was 0.48 eV (302%) in HSE06-D3(BJ), 0.41 eV (255%) in rev-vdW-DF2, 0.01 eV (6%) in RPBE. An apparent activation energy of sticking is only a rough measure of the saddle's energy from the gas. RPBE has no dispersion term, so can put a state that dispersion binds, as it does a large adsorbed molecule, far too high. The methods' agreement is therefore also counted without it."], "members": [{"member": "C₂H₂(g) → C₂H₂*", "note": "No path was found."}, {"member": "C₂H₄(g) → C₂H₄*", "r²SCAN+rVV10": 0.09, "HSE06-D3(BJ)": 0.08, "rev-vdW-DF2": 0.13, "RPBE": 0.47}, {"member": "N₂(g) → N₂*", "note": "No path was found."}, {"member": "SiCl₂(g) → SiCl₂*", "note": "No saddle was found.", "r²SCAN+rVV10": 0.0}, {"member": "SiHCl(g) → SiHCl*", "note": "No saddle was found.", "r²SCAN+rVV10": 0.0}, {"member": "SiH₂(g) → SiH₂*", "note": "No saddle was found. Its own record lists a doubt.", "r²SCAN+rVV10": 0.0}]}, {"quantity": "the reaction energy, in eV", "methods_and_checks": ["Plane-wave PAW DFT on slabs in the DFT code, with no zero-point terms. A learned potential proposed the structures, r²SCAN+rVV10 converged them, and any other method is a single point on those. This sort of step missed our check against measurements. Against the measured activation energy of acetylene's sticking on Si(001), with zero-point terms added and the lowest of our mechanisms, r²SCAN+rVV10 was 0.50 eV too low (311% of its size). On the same structures the error was 0.48 eV (302%) in HSE06-D3(BJ), 0.41 eV (255%) in rev-vdW-DF2, 0.01 eV (6%) in RPBE. An apparent activation energy of sticking is only a rough measure of the saddle's energy from the gas. RPBE has no dispersion term, so can put a state that dispersion binds, as it does a large adsorbed molecule, far too high. The methods' agreement is therefore also counted without it."], "members": [{"member": "C₂H₂(g) → C₂H₂*", "r²SCAN+rVV10": -4.86, "HSE06-D3(BJ)": -5.22, "rev-vdW-DF2": -4.84, "RPBE": -4.04}, {"member": "C₂H₄(g) → C₂H₄*", "r²SCAN+rVV10": -3.82, "HSE06-D3(BJ)": -4.19, "rev-vdW-DF2": -3.79, "RPBE": -2.84}, {"member": "N₂(g) → N₂*", "r²SCAN+rVV10": -0.44, "HSE06-D3(BJ)": -0.55, "rev-vdW-DF2": -0.64, "RPBE": 0.07}, {"member": "SiCl₂(g) → SiCl₂*", "r²SCAN+rVV10": -3.94, "HSE06-D3(BJ)": -4.4, "rev-vdW-DF2": -3.77, "RPBE": -2.81}, {"member": "SiHCl(g) → SiHCl*", "r²SCAN+rVV10": -4.81, "HSE06-D3(BJ)": -5.21, "rev-vdW-DF2": -4.62, "RPBE": -3.86}, {"member": "SiH₂(g) → SiH₂*", "note": "Its own record lists a doubt.", "r²SCAN+rVV10": -5.32, "HSE06-D3(BJ)": -5.68, "rev-vdW-DF2": -5.17, "RPBE": -4.54}], "agreement": {"margin": 0.03, "all methods but RPBE": {"on_each_member's_sign": {"agree": 6, "disagree": 0}, "on_each_pair's_order": {"agree": 13, "disagree": 0, "too_close_to_tell": 2}}, "all methods": {"on_each_member's_sign": {"agree": 5, "disagree": 1}, "on_each_pair's_order": {"agree": 13, "disagree": 0, "too_close_to_tell": 2}}, "HSE06-D3(BJ) against r²SCAN+rVV10": {"on_each_member's_sign": {"agree": 6, "disagree": 0}, "on_each_pair's_order": {"agree": 14, "disagree": 0, "too_close_to_tell": 1}, "mean_difference": -0.343, "mean_absolute_difference_as_percent_of_the_mean_size": 8.9, "mean_absolute_difference_in_changes_between_members_as_percent_of_their_mean_size": 6.6}, "rev-vdW-DF2 against r²SCAN+rVV10": {"on_each_member's_sign": {"agree": 6, "disagree": 0}, "on_each_pair's_order": {"agree": 14, "disagree": 0, "too_close_to_tell": 1}, "mean_difference": 0.06, "mean_absolute_difference_as_percent_of_the_mean_size": 3.3, "mean_absolute_difference_in_changes_between_members_as_percent_of_their_mean_size": 8.9}, "RPBE against r²SCAN+rVV10": {"on_each_member's_sign": {"agree": 5, "disagree": 1}, "on_each_pair's_order": {"agree": 14, "disagree": 0, "too_close_to_tell": 1}, "mean_difference": 0.862, "mean_absolute_difference_as_percent_of_the_mean_size": 22.3, "mean_absolute_difference_in_changes_between_members_as_percent_of_their_mean_size": 13.5}}}]}